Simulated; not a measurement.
{"formula": "Ba2TiS4", "space_group": "P2_1/m", "property": "band gap under pressure", "method": {"name": "r²SCAN+rVV10, from cells of slightly less and more volume with the shape and atoms relaxed, at 0 K", "program": "dft", "known_error": "In our tests of r²SCAN on nine mostly stiff crystals without moments, the gap's dE/d ln V was on average 1.0 eV from the measured one and its dE/dP 7 meV per GPa, though a soft crystal's error per GPa can be many times that."}, "notes": ["The remaining notes are on the crystal's structure and ground state.", "The gap in r²SCAN+rVV10 is typically 20 to 30% too narrow, by our tests."], "caution": "Some of these results are doubtful; see the notes after them.", "values": {"gap_slope_with_pressure_meV_per_GPa": -23.7, "gap_slope_with_log_volume_eV": 0.73, "least_direct_gap_slope_with_log_volume_eV": 0.45, "hydrostatic_bulk_modulus_GPa": 30.9}, "structure": {"cell": {"a": 6.809, "b": 6.763, "c": 8.972, "beta": 109.54}, "sites": [["Ba", "2e", 0.2054, 0.25, 0.0388], ["Ba", "2e", 0.299, 0.25, 0.5794], ["Ti", "2e", 0.791, 0.25, 0.2116], ["S", "2e", 0.5777, 0.25, 0.3582], ["S", "2e", 0.63, 0.25, 0.9462], ["S", "4f", -0.0097, 0.0059, 0.7241]], "relaxed_in": "r²SCAN+rVV10", "starting_structure": "a calculated one from the Alexandria database"}, "ground_state": {"method": "r²SCAN+rVV10", "program": "dft", "energy_above_hull_meV_per_atom": 0, "band_gap_eV": 2.63, "magnetic_order": "none"}, "notes_on_the_results": {"notes": ["With 2% less and more volume (steps of 0.02 in ln V), and the shape and atoms relaxed, the pressure changes by +0.64 and −0.60 GPa, which is a bulk modulus of 30.9 GPa. Each 1% of volume changes a by 0.63%, b by 0.36% and c by −0.07%, and the angles too.", "The r²SCAN+rVV10 gap changes by −18 meV when squeezed and by +11 meV when stretched, so dE/d ln V is 0.73 eV and dE/dP is −23.7 meV per GPa. The two sides differ, so that slope is rough.", "The least direct gap changes by −13 meV when squeezed and by +5 meV when stretched, so its dE/d ln V is 0.45 eV and its dE/dP is −14.6 meV per GPa. The two sides differ, so that slope is rough.", "A slope of under 1 eV in the volume is within the method's error, so even its sign is unsure."]}, "run_times": {"this_property": ["r²SCAN+rVV10 relaxation in a fixed cell, 9 runs (14 atoms, 96 k-points): from 13 s (3 steps) to 24 s (4 steps) on 16 vCPUs (AMD EPYC), summing to 2.8 min.", "r²SCAN+rVV10 single point with band energies, 3 runs (14 atoms, 24 k-points, bands at 54 k-points): 8 to 11 s each on 16 vCPUs (AMD EPYC), summing to 29 s.", "Together these used 53 vCPU-minutes."]}}